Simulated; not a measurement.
{"film": "Pt", "face": "Pt(111)", "precursor": "Pt(CH3)2(cod)", "co_reactants": ["CH3CH(CH3)OH"], "abbreviations": {"cod": "1,5-cyclooctadiene, C8H12"}, "about": "A calculated cycle of thermal atomic layer deposition (ALD), in growth on one face of the film itself, so it says nothing of nucleation on another material. Its values are calculated, and use a measurement only where they say so. The precursor and the process may never have been tried, and volatility wasn't calculated. * marks an adsorbed species, (g) a gas and (s) a solid. Formulas show which atoms are joined, and no multiple bonds.", "caveat": "In rev-vdW-DF2's tests of this slab with Cl, CO and an adatom, a finer k-mesh than the energies' moved an energy of adsorption by up to 0.02 eV (1.5%), a wider cell (where the site was the same) by 0.03 eV (1.7%), and more held layers by 0.04 eV (2.7%), where the percentages are of those energies' mean size.", "series": ["Thermal ALD on Pt(111) with CH3CH(CH3)OH, in which the metal's precursor changes", "Thermal ALD on Pt(111) from Pt(CH3)2(cod), in which the co-reactant changes", "Thermal ALD from Pt(CH3)2(cod) and CH3CH(CH3)OH, in which the film or its face changes"], "conditions": "Pt(CH3)2(cod) at 10 Pa for 2 s, then CH3CH(CH3)OH at 100 Pa for 10 s, each followed by 5 s in vacuum.", "method": {"slab": "The slab was cut from the crystal at rev-vdW-DF2's lattice (a = 3.954 Å), and is 6.8 Å thick, with its lowest 50% of atoms held.", "dft": "Plane-wave PAW DFT in our DFT code. Each adsorbed fragment and each step was calculated alone on a slab about 11 to 14 Å wide. Learned potentials proposed poses and paths, and rev-vdW-DF2 gave the structures and the adsorbates' harmonic vibrations. r²SCAN+rVV10, optB88-vdW and RPBE are single points on those. optB88-vdW is close kin to rev-vdW-DF2, so their agreement shows little. RPBE has no dispersion, and can leave a molecule unbound on those structures, which acts as a false barrier to its landing, so its kinetics means little for bulky precursors.", "network": "The steps were listed by rule: the loss of each ligand, the scissions of small fragments, chosen transfers of H and of ligands, and the ways to volatile products. A step outside that list may be faster. A metal complex or silane that any of our cycles doses is taken only in the pose in which it lands, even where a step makes it on the face. Some have a form that is lower by 0.2 to about 2 eV, so such a step can be far too slow. A larger ligand breaks down only by the one or two routes that a rough search with the learned potential PET-MAD found easiest, and takes H in one order. That choice matters: for one Ru precursor, adding other cycles' carbon fragments cut the growth 7 to 600 times, and the precursor's own deposition thousands of times.", "rates": "Harmonic transition-state theory, on the adsorbates' own modes less a saddle's lowest, with those under 50 cm⁻¹ raised to that, and ideal gases with their full entropy. There's no tunnelling, and equivalent paths count once. Diffusion and a molecule's landing in its adsorbed state are assumed to have no barrier. An atom joins or leaves a solid, with no barrier, as a bare adatom. On a flat face a lone one usually lies well above the solid, so the last ligand may leave more easily at a real step or island. A metal atom can also do so with one of the face's O, as at a kink, and in a further run with one halogen. Either can give etching, which may or may not be real. Where DFT's layers of a compound film's own elements, or of Al or Zn, gather into islands, atoms also pass straight between those and the solids, which can speed etching as well as growth, though a step's values are a lone adatom's. Other atoms first have to leave theirs.", "simulation": "Our own mean-field rate equations, with 15 sites a nm² and nothing fitted to measurements, ran from the clean face for up to 100 cycles. Residues can go on building up for thousands, so even a growth that isn't marked as still changing may later fall, or stop. By-products never return, one with a metal, Si or B but no C or H leaves no faster than its vapour pressure in that functional allows (where it isn't also a reactant, and the calculated solids and 100 Pa of O2 can make it up; RPBE's is often many powers of ten above the others', and can give false etching), and the face keeps its structure. In a cycle, residues stay on top and block the face, and a solid that their chemical potentials favour is only noted. The precursor was also run by itself, on the steps that all its cycles on this face share, and once more with its metal's carbides, nitrides, oxides and phosphides free to grow and one atomic layer of the film within reach. Any carbon of its own can also become graphite, with no barrier, in a third such run, and in no other. In those three its own O, and its N except on a nitride, are crowded as its other fragments are. No other solid has a surface of its own, so the model can miss the growth of an oxide that ends a real window. The cycles ended sooner only where they repeated exactly, or were very slow to integrate. Any others are marked as still changing if their deposit varied by over 5% plus 0.005 atoms a nm² in the last 30, unless they swing. A swing's mean can depend on the time steps. Bare foreign adatoms that are under 1e-20 a site name no solid, unless the face also holds islands of them, or bare carbon chains.", "crowding": "A fragment's binding weakens as in DFT's layers of it, or of one with the same two or more atoms other than H, and steeply beyond the densest, which a small cell can make too sharp for a large ligand. Any other, and NH3, is raised by the layer's spreading pressure times its van der Waals footprint, and if it's volatile by at most its binding. Any attraction in DFT's layers is left out, unless single atoms gather into islands. A gas with a calculated vapour pressure counts as volatile above 1e-4 Pa, a sharp switch that can itself start or stop the growth. Only this cycle's own layers lend their curves, so another cycle on this face may crowd the same fragment differently. A molecule that may lie on top of the layer takes almost no room, so one that evaporates slowly can pile up past a layer. A metal complex's saddle is raised as its reactants are, and any other by the mean of its two sides. There are no hydrogen bonds between unlike species, so NH3 and H2O are hindered too much. In 5678 of our rev-vdW-DF2 calculations of a fragment or a saddle in a layer of another, made after this rule was chosen, the mean rise was 0.52 eV, and 0.80 eV by this rule, whose mean error was 0.50 eV (77% of the rises' mean size). 40% of those layers were of O, CO, Cl or F, and 75% on pure metals. A full layer can jam, since a step's products need their whole size in it, which can give a false lack of growth. Growth can be very sensitive to those sizes: making one residue 7% smaller cut one cycle's a hundredfold, and giving fragments that differ only in H their own sizes, in place of one, moved some onsets by over 200 K, in several functionals alike. The model also assumes that H crowds only H, that bare metal atoms crowd only each other, that a co-reactant's own O, N, halogen, Si, B, Al or Zn species crowd only each other (but for O beside a halide or oxide precursor), and that all the rest crowd each other. In DFT's layers those groups do crowd each other. The assumption stands in for a real layer's defects and for reactions on top of it, so the groups' amounts can add up to more than a real face holds. One further run has a single group. Where a layer was calculated in two cells, and its lone fragment binds more strongly in the wider one than in the narrower, that gain is left out, as is any smaller repulsion."}, "checks_against_measurements": ["This model missed our pass mark against published processes (70% of each outcome right, and temperatures within 50 K, better than guessing their median and 75% in order). So did an earlier version, whose cases guided its changes. It ran at its own doses, on flat faces, and is fitted to no case, but wasn't built blind to any. Growth counted, self-limited or not, at any temperature that the paper tried, unless one foreign solid stayed favoured. The figures are rev-vdW-DF2's. Its new cases are too few for a pass. Of 6 processes that grew the metal, it grew it in 3, but all of those are just old cases with one more dose. In 6 that grew an oxide or a nitride, it grew no metal, but nothing else either. For 7 precursors, its temperatures of decomposition were a mean 219 K from the published ones (42% of the absolute temperature; +162 K with its sign), or 120 K (23%; +40 K) if their carbon can become graphite, against 85 K for guessing their median. Many of the published ones are only upper bounds, and one is disputed. On the old cases, which are no test of the changes, it grew the metal in 19 of the 24 that did (RPBE in 4, and rev-vdW-DF2 in 2 if every adsorbate crowds every other), and wrongly in 3 of the 11 that didn't. It was off by 78 K (16%; +58 K) in 18 lowest reported temperatures of growth, against 47 K for guessing, and by 267 K (50%; +255 K) in 8 of decomposition, or 126 K (24%; +37 K) with graphite, against 86 K. Temperatures outside 50 to 650 °C count as those ends, and without graphite 9 of the 15 precursors didn't decompose below 650 °C. Most of the processes that grew the metal burn the ligands of Ru, Rh or Ir, and none confirms the model's growth from a chloride, or of a silicide or an aluminide.", "The model also missed our pass mark on published processes for Co, Cu, Ni, Pt, W and four nitrides, with no silicide or aluminide among them. They were listed beforehand, but the model was then changed after runs on closely related cycles, and a few weren't calculated. In rev-vdW-DF2 it grew the metal in 13 of 15 that did (7 if every adsorbate crowds every other, and 4 in RPBE), though two of those were only a Cu precursor's own decomposition. The count stayed at 13 until more of nitrogen's steps were added, which made it 14, but that came after these results had been seen, so the gain is no test. It grew the metal in just 2 of 12 more that had been set aside as poorer tests. It grew a conducting nitride in 2 of 10 that did, and only from 450 °C. Of 28 that gave an oxide, another nitride or nothing, it wrongly grew the conductor in 11 (4 with that crowding), and nothing in 14. With O₂ or O₃ as the only co-reactant, all 12 processes of Co, Cu, Ni and W really gave oxides, but it gave the metal in 7. It was off by a mean 122 K (23% of the absolute temperature; +89 K with its sign) in 11 lowest reported temperatures of growth, most of all on the nitrides, against 79 K for guessing their median. In 11 temperatures of decomposition, many only bounds and none on Cu or Ni, it was off by 264 K (51%; +264 K), or 135 K (26%; +84 K) with graphite, against 66 K. Those figures count as 650 °C the 2 that didn't grow below that, and the 7 that didn't decompose (1 with graphite).", "Against the tabulated enthalpies of 26 whole reactions of 12 precursors (halides, carbonyls and RuO₄), for each molecule of precursor, the mean absolute error was 1.57 eV (47% of the mean size) in rev-vdW-DF2, 1.59 (47%) in r²SCAN+rVV10, 1.94 (57%) in optB88-vdW and 1.76 (52%) in RPBE. Every one was too far uphill in every method, so the methods' spread doesn't show this error. VASP repeated three of them in all but RPBE, and was a further 0.05 to 0.36 eV uphill (2% to 13% of the error). In rev-vdW-DF2, 93 differences between them of over 0.3 eV (5.1 on average) were 15% off, and 95% had the right sign. So rev-vdW-DF2 missed our pass mark (0.5 eV and 15%). For 3 that burn two precursors' ligands, the mean absolute error was 5.53 eV (8.9% of the mean size) in rev-vdW-DF2, 4.46 (7.1%) in r²SCAN+rVV10, 5.67 (9.1%) in optB88-vdW and 4.88 (7.8%) in RPBE. So rev-vdW-DF2 missed our pass mark (the same).", "Against 15 barriers of small molecules on Ru, Rh, Ir and NiAl, derived from measurements (three are those of functionals that match molecular beams, one of them RPBE), the mean absolute error was 0.41 eV (46% of the mean size) in rev-vdW-DF2, 0.50 (55%) in r²SCAN+rVV10, 0.35 (39%) in optB88-vdW and 0.16 (18%) in RPBE. On average rev-vdW-DF2 put the 7 from the gas 0.56 eV (77%) too low, the 5 splittings on the surface 0.29 eV (31%) too low and the 3 recombinations 0.28 eV (22%) too high. In rev-vdW-DF2, 29 differences between them of over 0.2 eV (0.87 on average) were 58% off, and 86% had the right sign. So rev-vdW-DF2 missed our pass mark (0.2 eV and 25%, with differences under 50% off and 85% right in sign). RPBE met it. Trends between faces are barely tested. No measured case had a halogen, a precursor or a large ligand, or was on Mo or a silicide.", "Against 9 binding energies of H, O and small molecules on Ru, Rh and Ir, derived from measurements, the mean absolute error was 0.33 eV (29% of the mean size) in rev-vdW-DF2, 0.49 (43%) in r²SCAN+rVV10, 0.33 (29%) in optB88-vdW and 0.29 (25%) in RPBE. In rev-vdW-DF2, all of them were too strong. RPBE's error is mostly that of NH₃ and two alkanes, which it binds too weakly or not at all. In rev-vdW-DF2, 7 differences between them of over 0.2 eV (0.61 on average) were 25% off, and 100% had the right sign. So rev-vdW-DF2 missed our pass mark (0.2 eV and 25%, with differences under 50% off and 85% right in sign). Trends between faces are barely tested. No measured case had a halogen, a precursor or a large ligand, or was on Mo or a compound."], "this_network": {"fragments": 91, "steps": {"with a saddle": 120, "with no saddle on their lowest proposed path": 5, "with an estimated top": 1, "left out for want of a value": 1}, "layers": 11, "left_out": ["CH3OH* → CH3* + OH*"]}, "how_steps_are_given": "Each functional's list is the reaction energy and the barrier (electronic, in eV), and log10 of the rate constant per second at 200, 300 and 400 °C. All are for the bare face, and count from reactants that lie apart, so crowding changes them. A rate is the constant times each reactant's coverage, and a landing's is for one site at its dose's pressure. The bonds and the prefactor are rev-vdW-DF2's, and the prefactor goes with the electronic barrier at 300 °C. The lists of fastest steps rank only scissions, chosen transfers and desorption, and not additions or most other reverse steps, which may be faster.", "cycle": {"simulation": "rev-vdW-DF2's at 625 °C", "outcome": "self-limited growth, with solid C favoured", "its last cycle's balance for each Pt atom, to two figures, without traces but with side reactions, which an endless supply of gas can make huge": "Pt(CH3)2(cod)(g) + 2600 CH3CH(CH3)OH(g) → Pt(s) + 0.26 cod(g) + 1000 CH3C(CH2)OH(g) + 1600 CH3C(CH3)O(g) + 0.54 CH2CO(g) + 5.2 C2H2(g) + 0.93 CO(g) + 2600 H2(g)", "route": "One closed route along that cycle's net flows, for one unit of Pt. Others run beside it, so its net reaction needn't be the balance.", "net": {"reaction": "Pt(CH3)2(cod)(g) + CH3CH(CH3)OH(g) → Pt(s) + CH3C(CH3)O(g) + 5 C2H2(g) + 5 H2(g)", "electronic energy, and free energy at 200, 300 and 400 °C with each gas at 1 bar, in eV": {"rev-vdW-DF2": [13.34, 5.38, 4.03, 2.66], "r²SCAN+rVV10": [14.37, 6.41, 5.06, 3.7], "optB88-vdW": [12.97, 5.01, 3.66, 2.3], "RPBE": [12.02, 4.06, 2.71, 1.35]}, "agreement": "The functionals agree on the sign at 300 °C, where they differ by up to 2.35 eV, or 61% of its mean size.", "by_other_methods": {"about": "Enthalpy at 298 K, partly from measurement. The gases and the solid's free atoms are in each method, in Gaussians, with rev-vdW-DF2's vibrations. The atoms condense by their elements' measured enthalpies of sublimation (CRC Handbook, 2000), and a compound forms from its elements in rev-vdW-DF2. It has no spin–orbit coupling, whose lowering of a heavy atom would put deposition further downhill. No rate or simulation uses it. Against the tabulated enthalpies of 12 reductions of gaseous halides and oxides by H₂, the mean absolute error was 0.46 eV (20% of the mean size) in ωB97M-V, 0.55 (23%) in ωB97M(2) and 0.35 (15%) in CCSD(T). So ωB97M-V missed our pass mark (0.5 eV and 15%). On the 26 reactions by which the slabs' methods were checked, the mean absolute error was 0.72 eV (21% of the mean size) in ωB97M-V, 0.85 (25%) in ωB97M(2) and 0.32 (9.4%) in CCSD(T). On the 3 that burn ligands, the mean absolute error was 1.68 eV (2.7% of the mean size) in ωB97M-V, 1.68 (2.7%) in ωB97M(2) and 0.32 (2.1%) in CCSD(T) (on the 1 that gave a value). No scored case had Rh or Ir.", "enthalpy_at_25_°C_eV": {"CCSD(T)": 11.21, "ωB97M-V": 11.29, "ωB97M(2)": 11.66}}}, "doses": [{"dose": "Pt(CH3)2(cod)", "sum": "Pt(CH3)2(cod)(g) + 3 CCHCHC* → Pt(s) + 4 CCHCHCHC* + C2H2(g) + 5 H2(g)", "steps": [{"step": "Pt(CH3)2(cod)(g) → Pt(CH3)2(cod)*", "rev-vdW-DF2": [-2.1, 0.0, 3.6, 3.6, 3.6], "r²SCAN+rVV10": [-2.68, 0.0, 3.6, 3.6, 3.6], "optB88-vdW": [-2.19, 0.0, 3.6, 3.6, 3.6], "RPBE": [0.37, 0.37, -6.4, -5.6, -5.0]}, {"step": "Pt(CH3)2(cod)* → Pt(CH3)(cod)* + CH3*, with no saddle by assumption", "note": "Many starts of Pt(CH3)2(cod)* fell apart as they relaxed on the learned potential PET-MAD, so the simulation lets it split and rejoin with no saddle, beside any path that has one. DFT didn't test that.", "reaction_energy_eV": {"rev-vdW-DF2": -0.61, "r²SCAN+rVV10": -0.64, "optB88-vdW": -0.59, "RPBE": -0.8}}, {"step": "Pt(CH3)(cod)* → Pt(cod)* + CH3*", "rev-vdW-DF2": [-0.84, 0.45, 9.0, 9.8, 10.3], "r²SCAN+rVV10": [-0.84, 0.5, 8.4, 9.3, 9.9], "optB88-vdW": [-0.84, 0.5, 8.4, 9.3, 9.9], "RPBE": [-1.31, 0.34, 10.1, 10.7, 11.1], "bonds_at_the_saddle": "Pt–C 2.28 Å", "log10_prefactor": 13.7}, {"step": "Pt(cod)* → Pt(cyclo[CH2CH2CHCHCH2CHCHCH])* + H*", "rev-vdW-DF2": [0.28, 1.15, 2.6, 4.4, 5.7], "r²SCAN+rVV10": [0.07, 1.18, 2.3, 4.1, 5.5], "optB88-vdW": [0.41, 1.16, 2.5, 4.3, 5.6], "RPBE": [0.87, 1.4, -0.1, 2.2, 3.8], "bonds_at_the_saddle": "C–H 1.60 Å", "log10_prefactor": 14.6}, {"step": "Pt(cyclo[CH2CH2CHCHCH2CHCHCH])* → Pt* + cyclo[CH2CH2CHCHCH2CHCHCH]*", "note": "Its top is the highest of several saddles.", "rev-vdW-DF2": [0.52, 1.34, -1.3, 1.2, 2.9], "r²SCAN+rVV10": [0.38, 1.27, -0.6, 1.7, 3.4], "optB88-vdW": [0.56, 1.37, -1.6, 0.9, 2.7], "RPBE": [0.91, 1.77, -5.9, -2.6, -0.3], "bonds_at_the_saddle": "Pt–C 2.69 Å", "log10_prefactor": 12.9}, {"step": "cyclo[CH2CH2CHCHCH2CHCHCH]* → cyclo[CCHCH2CH2CHCHCH2CH]* + H*", "rev-vdW-DF2": [0.06, 0.66, 7.5, 8.5, 9.2], "r²SCAN+rVV10": [-0.06, 0.6, 8.1, 9.0, 9.7], "optB88-vdW": [0.18, 0.77, 6.2, 7.5, 8.4], "RPBE": [0.16, 0.76, 6.4, 7.6, 8.5], "bonds_at_the_saddle": "C–H 1.58 Å", "log10_prefactor": 14.3}, {"step": "cyclo[CCHCH2CH2CHCHCH2CH]* → cyclo[CCH2CH2CHCCHCH2CH]* + H*", "rev-vdW-DF2": [-0.28, 0.48, 9.1, 9.7, 10.2], "r²SCAN+rVV10": [-0.33, 0.47, 9.2, 9.8, 10.2], "optB88-vdW": [-0.15, 0.62, 7.6, 8.5, 9.1], "RPBE": [-0.09, 0.68, 7.0, 8.0, 8.7], "bonds_at_the_saddle": "C–H 1.50 Å", "log10_prefactor": 13.9}, {"step": "cyclo[CCH2CH2CHCCHCH2CH]* → cyclo[CCHCH2CHCCHCH2CH]* + H*", "rev-vdW-DF2": [-0.07, 0.78, 6.0, 7.3, 8.2], "r²SCAN+rVV10": [-0.17, 0.75, 6.4, 7.6, 8.4], "optB88-vdW": [0.05, 0.9, 4.7, 6.2, 7.3], "RPBE": [0.09, 0.93, 4.4, 5.9, 7.0], "bonds_at_the_saddle": "C–H 1.58 Å", "log10_prefactor": 14.1}, {"step": "cyclo[CCHCH2CHCCHCH2CH]* → cyclo[CCCH2CHCCHCH2CH]* + H*", "rev-vdW-DF2": [0.21, 1.02, 3.6, 5.4, 6.6], "r²SCAN+rVV10": [0.05, 0.94, 4.4, 6.0, 7.1], "optB88-vdW": [0.33, 1.13, 2.4, 4.4, 5.7], "RPBE": [0.33, 1.14, 2.4, 4.3, 5.7], "bonds_at_the_saddle": "C–H 1.51 Å", "log10_prefactor": 14.3}, {"step": "cyclo[CCCH2CHCCHCH2CH]* → cyclo[CCCHCH2CHCCHCH]* + H*", "rev-vdW-DF2": [0.11, 1.05, 3.8, 5.5, 6.7], "r²SCAN+rVV10": [0.0, 1.1, 3.3, 5.0, 6.3], "optB88-vdW": [0.21, 1.07, 3.5, 5.3, 6.5], "RPBE": [0.23, 1.1, 3.2, 5.0, 6.3], "bonds_at_the_saddle": "C–H 1.35 Å", "log10_prefactor": 14.7}, {"step": "cyclo[CCCHCH2CHCCHCH]* → CCHCH2CHCCHCHC*", "rev-vdW-DF2": [-0.67, 1.03, 2.8, 4.7, 6.0], "r²SCAN+rVV10": [-0.81, 1.03, 2.8, 4.7, 6.0], "optB88-vdW": [-0.71, 0.99, 3.2, 5.0, 6.3], "RPBE": [-0.81, 0.97, 3.5, 5.2, 6.5], "bonds_at_the_saddle": "C–C 1.98 Å", "log10_prefactor": 13.7}, {"step": "CCHCH2CHCCHCHC* → CCHCHCHCCHCHC* + H*", "rev-vdW-DF2": [0.18, 1.07, 3.5, 5.3, 6.5], "r²SCAN+rVV10": [0.1, 1.13, 2.9, 4.7, 6.0], "optB88-vdW": [0.25, 1.11, 3.1, 4.9, 6.2], "RPBE": [0.31, 1.17, 2.5, 4.4, 5.7], "bonds_at_the_saddle": "C–H 1.52 Å", "log10_prefactor": 14.7}, {"step": "CCHCHCHCCHCHC* → CHCHCCHCHC* + CHC*", "rev-vdW-DF2": [0.69, 1.34, 0.1, 2.5, 4.1], "r²SCAN+rVV10": [0.62, 1.41, -0.6, 1.9, 3.6], "optB88-vdW": [0.64, 1.21, 1.4, 3.6, 5.1], "RPBE": [0.55, 1.17, 1.9, 4.0, 5.4], "bonds_at_the_saddle": "C–C 2.41 Å", "log10_prefactor": 14.2}, {"step": "CHCHCCHCHC* → CHCCHCHC* + CH*", "rev-vdW-DF2": [-0.25, 1.01, 2.7, 4.5, 5.8], "r²SCAN+rVV10": [-0.39, 0.95, 3.3, 5.0, 6.2], "optB88-vdW": [-0.11, 1.14, 1.3, 3.3, 4.7], "RPBE": [-0.15, 1.12, 1.5, 3.5, 4.9], "bonds_at_the_saddle": "C–C 1.96 Å", "log10_prefactor": 13.3}, {"step": "CHCCHCHC* → CCHCHC* + CH*", "rev-vdW-DF2": [-0.34, 1.32, -0.6, 1.8, 3.5], "r²SCAN+rVV10": [-0.67, 1.27, -0.1, 2.2, 3.8], "optB88-vdW": [-0.18, 1.39, -1.3, 1.2, 3.0], "RPBE": [-0.12, 1.38, -1.2, 1.3, 3.1], "bonds_at_the_saddle": "C–C 1.92 Å", "log10_prefactor": 13.4}, {"step": "CH3* → CH2* + H*", "times": "2", "rev-vdW-DF2": [0.09, 0.7, 5.6, 6.7, 7.5], "r²SCAN+rVV10": [-0.02, 0.63, 6.4, 7.3, 8.0], "optB88-vdW": [0.22, 0.83, 4.2, 5.6, 6.5], "RPBE": [0.28, 0.88, 3.7, 5.2, 6.2], "bonds_at_the_saddle": "C–H 1.54 Å", "log10_prefactor": 12.9}, {"step": "CH2* → CH* + H*", "times": "2", "rev-vdW-DF2": [-0.62, 0.18, 12.1, 12.3, 12.4], "r²SCAN+rVV10": [-0.77, 0.08, 13.0, 13.1, 13.1], "optB88-vdW": [-0.5, 0.28, 11.0, 11.3, 11.6], "RPBE": [-0.52, 0.27, 11.2, 11.5, 11.7], "bonds_at_the_saddle": "C–H 1.35 Å", "log10_prefactor": 13.9}, {"step": "CH* → C* + H*", "times": "4", "rev-vdW-DF2": [0.46, 1.2, 1.6, 3.6, 5.1], "r²SCAN+rVV10": [0.29, 1.1, 2.6, 4.5, 5.8], "optB88-vdW": [0.55, 1.3, 0.5, 2.8, 4.4], "RPBE": [0.61, 1.36, -0.1, 2.2, 3.9], "bonds_at_the_saddle": "C–H 1.54 Å", "log10_prefactor": 14.2}, {"step": "CCHCHC* + H* → CHCHCHC*", "times": "4", "rev-vdW-DF2": [0.17, 0.63, 6.0, 7.2, 8.1], "r²SCAN+rVV10": [0.39, 0.68, 5.5, 6.8, 7.8], "optB88-vdW": [-0.06, 0.64, 5.9, 7.1, 8.0], "RPBE": [-0.11, 0.66, 5.7, 7.0, 7.9], "bonds_at_the_saddle": "C–H 1.51 Å", "log10_prefactor": 12.8}, {"step": "CHCHCHC* + C* → CCHCHCHC*", "times": "4", "rev-vdW-DF2": [-0.67, 0.97, 2.3, 4.1, 5.4], "r²SCAN+rVV10": [-0.42, 1.05, 1.5, 3.4, 4.8], "optB88-vdW": [-0.72, 1.02, 1.7, 3.6, 5.0], "RPBE": [-0.83, 1.04, 1.6, 3.5, 4.9], "bonds_at_the_saddle": "C–C 2.22 Å", "log10_prefactor": 12.6}, {"step": "CHC* + H* → C2H2*", "rev-vdW-DF2": [-0.66, 0.64, 5.6, 6.9, 7.7], "r²SCAN+rVV10": [-0.5, 4.6, 6.0, 7.0], "optB88-vdW": [-0.78, 0.61, 5.9, 7.1, 8.0], "RPBE": [-0.79, 0.6, 6.1, 7.2, 8.0], "bonds_at_the_saddle": "C–H 1.58 Å", "log10_prefactor": 12.5}, {"step": "C2H2* → C2H2(g)", "rev-vdW-DF2": [2.7, 2.7, -10.9, -6.0, -2.6], "r²SCAN+rVV10": [3.07, 3.07, -14.9, -9.3, -5.4], "optB88-vdW": [2.54, 2.54, -9.2, -4.6, -1.4], "RPBE": [1.91, 1.91, -2.5, 0.9, 3.3], "log10_prefactor": 17.7}, {"step": "2 H* → H2*, with no saddle by assumption", "times": "5", "note": "Many starts of H2* fell apart as they relaxed on the learned potential PET-MAD, so the simulation lets it split and rejoin with no saddle, beside any path that has one. DFT didn't test that.", "reaction_energy_eV": {"rev-vdW-DF2": 0.86, "r²SCAN+rVV10": 1.13, "optB88-vdW": 0.69, "RPBE": 0.65}}, {"step": "H2* → H2(g)", "times": "5", "rev-vdW-DF2": [0.06, 0.06, 11.6, 11.6, 11.5], "r²SCAN+rVV10": [0.08, 0.08, 11.4, 11.4, 11.3], "optB88-vdW": [0.07, 0.07, 11.5, 11.5, 11.4], "RPBE": [-0.04, 0.0, 12.7, 12.4, 12.3], "log10_prefactor": 12.1}, {"step": "Pt* → Pt(s)", "reaction_energy_eV": {"rev-vdW-DF2": -1.16, "r²SCAN+rVV10": -1.13, "optB88-vdW": -1.11, "RPBE": -1.03}}]}, {"dose": "CH3CH(CH3)OH", "sum": "CH3CH(CH3)OH(g) + 4 CCHCHCHC* → CH3C(CH3)O(g) + 3 CCHCHC* + 4 C2H2(g)", "steps": [{"step": "CH3CH(CH3)OH(g) → CH3CH(CH3)OH*", "rev-vdW-DF2": [-0.75, 0.0, 5.0, 5.0, 4.9], "r²SCAN+rVV10": [-0.95, 0.0, 5.0, 5.0, 4.9], "optB88-vdW": [-0.82, 0.0, 5.0, 5.0, 4.9], "RPBE": [0.12, 0.12, -0.3, 0.1, 0.5]}, {"step": "CH3CH(CH3)OH* → CH3C(CH3)OH* + H*", "note": "In DFT further bonds parted beyond its top.", "rev-vdW-DF2": [-0.25, 0.49, 9.8, 10.4, 10.8], "r²SCAN+rVV10": [-0.39, 0.53, 9.3, 10.0, 10.5], "optB88-vdW": [-0.16, 0.54, 9.2, 9.9, 10.4], "RPBE": [0.1, 0.55, 9.1, 9.8, 10.3], "bonds_at_the_saddle": "C–H 1.92 Å", "log10_prefactor": 14.7}, {"step": "CH3C(CH3)OH* → CH3C(CH3)O* + H*", "rev-vdW-DF2": [0.14, 6.0, 7.1, 7.9], "r²SCAN+rVV10": [0.11, 6.0, 7.1, 7.9], "optB88-vdW": [0.19, 0.79, 5.5, 6.7, 7.5], "RPBE": [-0.08, 0.93, 4.1, 5.5, 6.5], "bonds_at_the_saddle": "O–H 1.58 Å", "log10_prefactor": 13.6}, {"step": "CCHCHCHC* → CHCHCHC* + C*", "times": "4", "rev-vdW-DF2": [0.67, 1.64, -4.7, -1.7, 0.4], "r²SCAN+rVV10": [0.42, 1.47, -2.9, -0.3, 1.6], "optB88-vdW": [0.72, 1.75, -5.9, -2.7, -0.4], "RPBE": [0.83, 1.87, -7.1, -3.7, -1.3], "bonds_at_the_saddle": "C–C 2.22 Å", "log10_prefactor": 12.7}, {"step": "CH3C(CH3)O* → CH3C(CH3)O(g)", "rev-vdW-DF2": [0.67, 0.67, 10.2, 11.3, 12.0], "r²SCAN+rVV10": [0.88, 0.88, 8.0, 9.5, 10.5], "optB88-vdW": [0.72, 0.72, 9.7, 10.9, 11.7], "RPBE": [-0.15, 0.0, 13.0, 13.1, 13.1], "log10_prefactor": 17.2}, {"step": "CHCHCHC* → CCHCHC* + H*", "times": "4", "rev-vdW-DF2": [-0.17, 0.46, 9.1, 9.7, 10.2], "r²SCAN+rVV10": [-0.39, 0.29, 10.9, 11.2, 11.5], "optB88-vdW": [0.06, 0.71, 6.5, 7.6, 8.4], "RPBE": [0.11, 0.77, 5.8, 7.1, 7.9], "bonds_at_the_saddle": "C–H 1.51 Å", "log10_prefactor": 13.8}, {"step": "CCHCHC* → CHCHC* + C*", "rev-vdW-DF2": [0.48, 1.83, -5.7, -2.4, 0.0], "r²SCAN+rVV10": [0.31, 1.87, -6.2, -2.8, -0.3], "optB88-vdW": [0.5, 1.83, -5.7, -2.4, 0.0], "RPBE": [0.54, 1.85, -6.0, -2.6, -0.2], "bonds_at_the_saddle": "C–C 2.19 Å", "log10_prefactor": 13.7}, {"step": "CHCHC* → C2H2* + C*", "rev-vdW-DF2": [-0.11, 1.31, -0.1, 2.3, 3.9], "r²SCAN+rVV10": [-0.22, 1.37, -0.7, 1.8, 3.5], "optB88-vdW": [-0.08, 1.28, 0.2, 2.5, 4.1], "RPBE": [-0.05, 1.3, 0.0, 2.3, 4.0], "bonds_at_the_saddle": "C–C 2.11 Å", "log10_prefactor": 13.8}, {"step": "C* + H* → CH*", "times": "3", "rev-vdW-DF2": [-0.46, 0.75, 5.0, 6.4, 7.4], "r²SCAN+rVV10": [-0.29, 0.81, 4.3, 5.8, 6.9], "optB88-vdW": [-0.55, 0.75, 4.9, 6.4, 7.4], "RPBE": [-0.61, 0.75, 4.9, 6.4, 7.4], "bonds_at_the_saddle": "C–H 1.54 Å", "log10_prefactor": 13.0}, {"step": "CH* + C* → CHC*", "times": "3", "rev-vdW-DF2": [0.85, 1.52, -3.2, -0.4, 1.6], "r²SCAN+rVV10": [1.0, 1.57, -3.8, -0.9, 1.2], "optB88-vdW": [0.84, 1.59, -4.0, -1.1, 1.0], "RPBE": [0.84, 1.65, -4.6, -1.5, 0.6], "bonds_at_the_saddle": "C–C 1.52 Å", "log10_prefactor": 13.0}, {"step": "CHC* + H* → C2H2*", "times": "3", "values": "as above"}, {"step": "C2H2* → C2H2(g)", "times": "4", "values": "as above"}]}]}, "competing_reactions": {"fastest_steps_of_each_reactant_and_ligand": {"Pt(CH3)2(cod)*": [{"step": "Pt(CH3)2(cod)* → Pt(CH3)(cod)* + CH3*, with no saddle by assumption", "values": "as above"}, {"step": "Pt(CH3)2(cod)* → Pt(CH3)2* + cod*", "note": "Its lowest proposed path only rose, with no saddle, so the barrier is a lower bound for that path.", "rev-vdW-DF2": [-0.49, 0.33, 10.9, 11.5, 11.9], "r²SCAN+rVV10": [-0.6, 0.36, 10.5, 11.2, 11.7], "optB88-vdW": [-0.43, 0.24, 11.9, 12.3, 12.6], "RPBE": [-0.66, 0.02, 13.0, 13.1, 13.1], "log10_prefactor": 14.4}, {"step": "Pt(CH3)2(cod)* → Pt(cyclo[CH2CH2CHCHCH2CHCHCH])(CH3)2* + H*", "rev-vdW-DF2": [-0.47, 0.51, 9.6, 10.4, 11.0], "r²SCAN+rVV10": [-0.65, 0.5, 9.6, 10.4, 11.0], "optB88-vdW": [-0.33, 0.49, 9.8, 10.6, 11.1], "RPBE": [-0.28, 0.45, 10.2, 10.9, 11.4], "bonds_at_the_saddle": "C–H 2.58 Å", "log10_prefactor": 14.9}, {"step": "Pt(CH3)2(cod)* → Pt(CH3)2(cod)(g)", "rev-vdW-DF2": [2.1, 2.1, -3.2, 0.6, 3.3], "r²SCAN+rVV10": [2.68, 2.68, -9.4, -4.5, -1.1], "optB88-vdW": [2.19, 2.19, -4.1, -0.2, 2.6], "RPBE": [-0.37, 0.0, 13.0, 13.1, 13.1], "log10_prefactor": 19.1}], "CH3CH(CH3)OH*": [{"step": "CH3CH(CH3)OH* → CH3C(CH3)OH* + H*", "values": "as above"}, {"step": "CH3CH(CH3)OH* → CH3CH(CH3)OH(g)", "rev-vdW-DF2": [0.75, 0.75, 9.1, 10.3, 11.1], "r²SCAN+rVV10": [0.95, 0.95, 6.9, 8.5, 9.6], "optB88-vdW": [0.82, 0.82, 8.4, 9.7, 10.6], "RPBE": [-0.12, 0.0, 13.0, 13.1, 13.1], "log10_prefactor": 16.9}, {"step": "CH3CH(CH3)OH* → CH3CH(CH3)O* + H*", "rev-vdW-DF2": [0.38, 0.82, 5.3, 6.5, 7.4], "r²SCAN+rVV10": [0.13, 0.83, 5.3, 6.5, 7.3], "optB88-vdW": [0.47, 0.86, 5.0, 6.3, 7.1], "RPBE": [0.84, 1.02, 3.3, 4.8, 5.9], "bonds_at_the_saddle": "O–H 1.68 Å", "log10_prefactor": 13.8}], "CH3*": [{"step": "CH3* → CH2* + H*", "values": "as above"}, {"step": "CH3* → CH3(g)", "rev-vdW-DF2": [2.28, 2.28, -7.2, -3.2, -0.5], "r²SCAN+rVV10": [2.24, 2.24, -6.8, -2.9, -0.2], "optB88-vdW": [2.25, 2.25, -6.9, -3.0, -0.3], "RPBE": [1.75, 1.75, -1.6, 1.4, 3.5], "log10_prefactor": 16.8}], "cod*": [{"step": "cod* → cyclo[CH2CH2CHCHCH2CHCHCH]* + H*", "rev-vdW-DF2": [-0.33, 0.67, 7.5, 8.5, 9.3], "r²SCAN+rVV10": [-0.48, 0.72, 7.1, 8.1, 8.9], "optB88-vdW": [-0.2, 0.68, 7.5, 8.5, 9.2], "RPBE": [-0.11, 0.73, 6.9, 8.1, 8.8], "bonds_at_the_saddle": "C–H 1.53 Å", "log10_prefactor": 14.4}, {"step": "cod* → cod(g)", "rev-vdW-DF2": [2.21, 2.21, -3.9, 0.2, 3.0], "r²SCAN+rVV10": [2.73, 2.73, -9.4, -4.4, -0.9], "optB88-vdW": [2.14, 2.14, -3.2, 0.8, 3.5], "RPBE": [0.17, 0.17, 13.0, 13.1, 13.1], "log10_prefactor": 19.6}]}, "the_precursor_alone": {"about": "One dose and purge of the precursor on the clean face at 400 °C, in rev-vdW-DF2's simulation.", "gases_given_off_less_taken_up_per_nm2": {"H2(g)": 14, "Pt(CH3)2(cod)(g)": -2.4, "C2H2(g)": 0.18, "cod(g)": 0.14, "CH4(g)": 0.11}, "left_on_each_nm2": {"CCHCHCHCCHCHC*": 2.3, "CCHCHC*": 0.59, "CCHCHCHC*": 0.21, "CHCCHCHC*": 0.19}, "one_of_its_routes": "Pt(CH3)2(cod)(g) → Pt(s) + CCHCHCHCCHCHC* + 1/2 CCHCHC* + 6 H2(g)", "steps": [{"step": "Pt(CH3)2(cod)(g) → Pt(CH3)2(cod)*", "values": "as above"}, {"step": "Pt(CH3)2(cod)* → Pt(CH3)(cod)* + CH3*, with no saddle by assumption", "values": "as above"}, {"step": "Pt(CH3)(cod)* → Pt(cod)* + CH3*", "values": "as above"}, {"step": "Pt(cod)* → Pt(cyclo[CH2CH2CHCHCH2CHCHCH])* + H*", "values": "as above"}, {"step": "Pt(cyclo[CH2CH2CHCHCH2CHCHCH])* → Pt* + cyclo[CH2CH2CHCHCH2CHCHCH]*", "values": "as above"}, {"step": "cyclo[CH2CH2CHCHCH2CHCHCH]* → cyclo[CCHCH2CH2CHCHCH2CH]* + H*", "values": "as above"}, {"step": "cyclo[CCHCH2CH2CHCHCH2CH]* → cyclo[CCH2CH2CHCCHCH2CH]* + H*", "values": "as above"}, {"step": "cyclo[CCH2CH2CHCCHCH2CH]* → cyclo[CCHCH2CHCCHCH2CH]* + H*", "values": "as above"}, {"step": "cyclo[CCHCH2CHCCHCH2CH]* → cyclo[CCCH2CHCCHCH2CH]* + H*", "values": "as above"}, {"step": "cyclo[CCCH2CHCCHCH2CH]* → cyclo[CCCHCH2CHCCHCH]* + H*", "values": "as above"}, {"step": "cyclo[CCCHCH2CHCCHCH]* → CCHCH2CHCCHCHC*", "values": "as above"}, {"step": "CCHCH2CHCCHCHC* → CCHCHCHCCHCHC* + H*", "values": "as above"}, {"step": "CH3* → CH2* + H*", "times": "2", "values": "as above"}, {"step": "CH2* → CH* + H*", "times": "2", "values": "as above"}, {"step": "CH* → C* + H*", "values": "as above"}, {"step": "2 CH* → C2H2*", "times": "1/2", "note": "Its lowest proposed path had no saddle. Any further barrier is the height of a pose on that path over the lowest one.", "rev-vdW-DF2": [0.65, 1.58, -3.9, -0.9, 1.2], "r²SCAN+rVV10": [0.79, 1.68, -5.0, -1.8, 0.4], "optB88-vdW": [0.61, 1.58, -3.9, -0.9, 1.2], "RPBE": [0.66, 1.61, -4.2, -1.2, 0.9], "log10_prefactor": 13.0}, {"step": "C2H2* + C* → CHCHC*", "times": "1/2", "rev-vdW-DF2": [0.11, 1.41, -1.6, 1.0, 2.8], "r²SCAN+rVV10": [0.22, 1.59, -3.5, -0.6, 1.5], "optB88-vdW": [0.08, 1.36, -1.1, 1.4, 3.2], "RPBE": [0.05, 1.35, -0.9, 1.5, 3.3], "bonds_at_the_saddle": "C–C 2.11 Å", "log10_prefactor": 13.4}, {"step": "CHCHC* + C* → CCHCHC*", "times": "1/2", "rev-vdW-DF2": [-0.48, 1.35, -1.1, 1.4, 3.2], "r²SCAN+rVV10": [-0.31, 1.56, -3.3, -0.5, 1.5], "optB88-vdW": [-0.5, 1.33, -0.9, 1.5, 3.3], "RPBE": [-0.54, 1.31, -0.7, 1.7, 3.4], "bonds_at_the_saddle": "C–C 2.19 Å", "log10_prefactor": 13.3}, {"step": "2 H* → H2*, with no saddle by assumption", "times": "6", "values": "as above"}, {"step": "H2* → H2(g)", "times": "6", "values": "as above"}, {"step": "Pt* → Pt(s)", "values": "as above"}]}, "by_thermodynamics": {"about": "Each reactant's most favourable overall reaction by itself or with the film, whatever its rate, among the calculated solids and this network's gases, by rev-vdW-DF2's free energy at 300 °C.", "Pt(CH3)2(cod)": {"reaction": "Pt(CH3)2(cod)(g) → Pt(s) + 11/2 C(s) + 9/2 CH4(g)", "electronic energy, and free energy at 200, 300 and 400 °C with each gas at 1 bar, in eV": {"rev-vdW-DF2": [-4.5, -6.96, -7.41, -7.86], "r²SCAN+rVV10": [-4.66, -7.12, -7.57, -8.02], "optB88-vdW": [-4.57, -7.03, -7.49, -7.93], "RPBE": [-4.2, -6.66, -7.12, -7.56]}, "agreement": "The functionals agree on the sign at 300 °C, where they differ by up to 0.45 eV, or 6% of its mean size."}, "CH3CH(CH3)OH": {"reaction": "CH3CH(CH3)OH(g) → 1/2 C(s) + 1/2 CO2(g) + 2 CH4(g)", "electronic energy, and free energy at 200, 300 and 400 °C with each gas at 1 bar, in eV": {"rev-vdW-DF2": [-0.65, -1.7, -1.89, -2.07], "r²SCAN+rVV10": [-0.63, -1.68, -1.87, -2.05], "optB88-vdW": [-0.7, -1.75, -1.94, -2.12], "RPBE": [-0.94, -1.99, -2.18, -2.36]}, "agreement": "The functionals agree on the sign at 300 °C, where they differ by up to 0.31 eV, or 16% of its mean size."}}, "decomposition_in_the_gas": {"method": "Single points in Gaussian bases in our DFT code, on PBE0-D3(BJ) structures, for the single steps that a search with the learned potential OrbMol-v2 found likeliest. Saddles have transition-state theory's rates, and bonds that break without one a ceiling, from rejoining at every collision. The rates are for 10 Pa of the vapour in 100 Pa of N2, and are forward ones alone, so less is lost where the products rejoin. Surfaces, chains and routes of several steps aren't counted, and can be far faster. Against 5 measured rates of silanes' and aluminium alkyls' eliminations at high pressure, the rates were off by a mean factor of 18.1 in ωB97M-V, 19.8 in PBE0-D3(BJ) and 86.0 in r²SCAN-D4. As free-energy barriers, in ωB97M-V, 8 differences between them of over 0.2 eV (0.68 on average) were 29% off, and 100% had the right sign. So ωB97M-V missed our pass mark (tenfold, with differences under 50% off and 85% right in sign). No transition metal's rate was checked, nor the slowing at low pressure. These rates aren't in the simulation.", "Pt(CH3)2(cod)": {"fastest_at_400_°C": "Pt(CH3)2(cod) → Pt(CH3)2 + cod", "doubts": ["The total lacks Pt(CH3)2(cod) → Pt(cod) + C2H6, which has no rate but may be faster.", "A cyclic diene can pass its hydrogens to the metal and on to another ligand, or lose them as H2, in several steps, which the total lacks."], "log10 of a ceiling on the calculated channels' forward rate per second at 200, 300 and 400 °C": {"ωB97M-V": [-5.3, -0.9, 2.2], "PBE0-D3(BJ)": [-5.6, -1.1, 2.0], "r²SCAN-D4": [-6.0, -1.4, 1.7], "ωB97M(2)": [-8.2, -3.2, 0.2], "CCSD(T)": [-5.4, -0.9, 2.2]}}, "CH3CH(CH3)OH": {"fastest_at_400_°C": "CH3CH(CH3)OH → CH3CHCH2 + H2O", "log10 of the calculated channels' forward rate per second at 200, 300 and 400 °C": {"ωB97M-V": [-16.1, -10.9, -7.3], "PBE0-D3(BJ)": [-15.7, -10.5, -6.9], "r²SCAN-D4": [-14.0, -9.2, -5.6], "ωB97M(2)": [-16.6, -11.3, -7.6], "CCSD(T)": [-16.9, -11.6, -7.8]}}}}, "simulated_growth": {"about": "Simulated every 25 °C. Growth is the metal's atoms a nm² in the last cycle, and counts from 0.15. It's unlimited, as in chemical vapour deposition, if it's over 30 or if a dose of the precursor by itself still deposits over a quarter as much after 200 to 1,900 s of it, on the shared steps, which lack any traps or routes that this cycle's add. That deposit may then still be changing, by tenfold or more. What one reactant deposits otherwise is named at about that share, and etching is a net loss of the metal. Such rates assume an endless supply of gas. Self-limited growth needn't be saturated, since the cycle may clear the residues that stop a reactant by itself. A window is where growth is self-limited, the metal's share of the deposit is within 9 at.% of the film's, the precursor doesn't go on depositing with its residues, and no foreign solid is named. One is named only if it's favoured at the end of every dose (in unlimited growth, of the precursor's), among the elements and the incomplete set of compounds, nearly all binary, that were calculated. The face also has to hold over one atom a nm² of each of its foreign elements, even if only in whole ligands, so a solid may be favoured within a window too. Of several, the one that gains most for each of its atoms is named, though another may be more stable. Where the cycles swing, and no solid passes that test in all of them, one that passes it in over half of them is named. All four functionals put every checked deposition from a halide, a carbonyl or RuO4 too far uphill, by about half of its enthalpy's mean size, so a lack of growth, or etching, may be false even where they agree.", "doubt": "As the precursor lands, a ligand already lets go of much of its hold on the metal, so its binding includes that, and its first barriers aren't those of the whole molecule. Whether a search finds such a form is partly chance, and can make similar precursors' binding differ by over 2 eV. The precursor's carbon has no sink in the model's main runs, so any that stays shuts the face, and limits the growth by assumption. A lack of deposition by the precursor alone, or a window's upper end, is therefore no sign that it's stable. In the other limit, if its carbon can also become graphite with no barrier, which may be too easy, the precursor alone first goes on depositing at 450 °C in rev-vdW-DF2. Only bare C atoms and chains become graphite, so any other fragments can jam the face, and delay that by over 100 K.", "rev-vdW-DF2": {"outcomes": {"50 to 600 °C": "no growth of Pt, with solid C favoured", "625 to 650 °C": "self-limited growth, with solid C favoured"}, "°C": [100, 150, 200, 250, 300, 350, 400], "Pt in a cycle": [0, 0.0064, 0, 0, 0, 0, 0], "Pt from the precursor alone, with no sink for its carbon": [0, 0.011, 0, 0, 0, 0, 0.013], "Pt from the precursor alone, if its residues can form solids, and its carbon graphite, with no barrier": [0, 0.011, 0.0078, 0, 0, 0, 0], "where_the_layer_swings_from_cycle_to_cycle_so_that_the_last_ones'_mean_is_given": "550 °C", "C left in broken ligands by its first dose": [9.6, 16, 18, 21, 23, 23, 23], "at_400_°C_where_the_cycles_give_no_growth": {"left_on_each_nm2": {"CCHCHCHC*": 4.1, "CCHCHC*": 0.32}, "most_limiting_step": "The face is still slowly filling with C, of which the doses remove less than they bring."}}, "r²SCAN+rVV10": {"outcomes": {"50 to 650 °C": "no growth of Pt, with solid C favoured"}, "°C": [100, 150, 200, 250, 300, 350, 400], "Pt in a cycle": [0, 0, 0, 0, 0, 0, 0], "Pt from the precursor alone, with no sink for its carbon": [0, 0.02, 0, 0, 0, 0, 0.0074], "Pt from the precursor alone, if its residues can form solids, and its carbon graphite, with no barrier": [0, 0.027, 0, 0, 0, 0, 0], "where_the_layer_swings_from_cycle_to_cycle_so_that_the_last_ones'_mean_is_given": "625 °C", "C left in broken ligands by its first dose": [12, 17, 18, 20, 22, 22, 22], "at_400_°C_where_the_cycles_give_no_growth": {"left_on_each_nm2": {"CCHCHCHC*": 3.8, "CCHCHC*": 0.71}, "most_limiting_step": "None was found within a few cycles, but making Pt(CH3)(cod)* → Pt(CH3)* + cod* ten times faster both ways helps later. Over the last 20 of 200 more cycles the mean growth is 5.5e-06 with that haste, and 3e-06 without. No other step was followed so long."}}, "optB88-vdW": {"outcomes": {"50 to 575 °C": "no growth of Pt, with solid C favoured", "600 to 650 °C": "self-limited growth, with solid C favoured"}, "°C": [100, 150, 200, 250, 300, 350, 400], "Pt in a cycle": [0, 0.01, 0, 0, 0, 0, 0.0054], "Pt from the precursor alone, with no sink for its carbon": [0, 0.007, 0.013, 0, 0, 0, 0], "Pt from the precursor alone, if its residues can form solids, and its carbon graphite, with no barrier": [0, 0.007, 0.022, 0, 0, 0.021, 3.4], "where_the_layer_swings_from_cycle_to_cycle_so_that_the_last_ones'_mean_is_given": "575 °C", "C left in broken ligands by its first dose": [5.8, 14, 17, 21, 24, 24, 24], "at_400_°C_where_the_cycles_give_no_growth": {"left_on_each_nm2": {"CCHCHCHC*": 4.2, "CCHCHCHCCHCHC*": 0.15}, "most_limiting_step": "None was confirmed. Making CHCHCHC* + C* → CCHCHCHC* ten times faster both ways raises the growth a few cycles later from 0.005 to 0.012, the most of 33 tried that pile up no residue, but that gain fades. Over the last 20 of 200 more cycles the mean growth is 2.5e-05 with that haste, and 0.00053 without. No other step was followed so long."}}, "RPBE": {"outcomes": {"50 to 650 °C": "no growth of Pt"}, "°C": [100, 150, 200, 250, 300, 350, 400], "Pt in a cycle": [0, 0, 0, 0, 0, 0, 0], "Pt from the precursor alone, with no sink for its carbon": [0, 0, 0, 0, 0, 0, 0], "Pt from the precursor alone, if its residues can form solids, and its carbon graphite, with no barrier": [0, 0, 0, 0, 0, 0, 0], "C left in broken ligands by its first dose": [0, 0, 0, 0, 0, 0, 0], "at_400_°C_where_the_cycles_give_no_growth": {"left_on_each_nm2": {"C*": 0.11}, "most_limiting_step": "Pt(CH3)2(cod)(g) → Pt(CH3)2(cod)*, in the dose and purge of Pt(CH3)2(cod). Its barrier on the bare face is 0.37 eV. Made ten times faster both ways, it raises the growth a few cycles later from 0.00017 to 0.00043, the most of 38 tried that pile up no residue. Over the last 20 of 200 more cycles the mean growth is 0.00032 with that haste, and 0.00015 without."}}, "rev-vdW-DF2, if every adsorbate crowds every other": {"50 to 650 °C": "no growth of Pt, with solid C favoured"}}, "one_simulated_cycle": {"about": "Only the largest amounts are given.", "doses": [{"dose": "Pt(CH3)2(cod)", "gases_given_off_less_taken_up": {"H2(g)": 0.92, "C2H2(g)": 0.063, "cod(g)": 0.063}, "left_after_its_purge": {"CCHCHCHC*": 3.2, "CCHCHC*": 1.2}}, {"dose": "CH3CH(CH3)OH", "gases_given_off_less_taken_up": {"H2(g)": 630, "CH3CH(CH3)OH(g)": -630, "CH3C(CH3)O(g)": 380, "CH3C(CH2)OH(g)": 240, "C2H2(g)": 1.2, "CO(g)": 0.23, "CH2CO(g)": 0.13}, "left_after_its_purge": {"CCHCHC*": 2.2, "CCHCHCHC*": 2.1, "C*": 0.18, "C2*": 0.053}}]}, "simulated_window_up_to_400_°C": {"rev-vdW-DF2": "none", "r²SCAN+rVV10": "none", "optB88-vdW": "none", "RPBE": "none", "agreement": "No functional has one.", "rev-vdW-DF2, if every adsorbate crowds every other": "none", "rev-vdW-DF2, if the steps whose tops weren't found have no barrier": "none"}}